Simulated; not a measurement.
{"material": "amorphous Al₃₈La₃₂Hf₃₀ oxide", "nominal_atomic_percent": {"Al": 14.34, "Hf": 11.32, "La": 12.08, "O": 62.26}, "how_its_cells_were_made": "The learned potential PET-MAD-S 1.6 cooled 6 melts of about 98 atoms (starting temperature 4200 to 4500 K) at 92 to 99 K/ps, with its pressure corrected to DFT's, to 45% of their starting temperature, and then to 300 K in a few ps. VASP, in r²SCAN+rVV10 without spin, then relaxed each glass's atoms and volume at 0 K. Springs kept the hot anions from pairing. So fast a quench leaves more disorder than a real glass has, and the composition may really crystallise or unmix.", "cell": "Number 2 of 6. One cell's values scatter about the glass's.", "atoms_in_the_cell": {"Al": 14, "Hf": 11, "La": 12, "O": 61}, "structure": {"method": "A learned potential's quench, last relaxed in r²SCAN+rVV10 by our DFT code.", "cubic_cell_side_angstrom": 11.054, "positions_angstrom": {"Al": [[10.67, 2.86, 9.9], [8.27, 4.58, 6.46], [4.7, 4.99, 3.07], [3.98, 4.05, 6.7], [10.37, 8.64, 5.72], [6.09, 9.4, 3.49], [10.32, 6.54, 8.05], [9.14, 1.63, 6.83], [0.33, 6.61, 3.74], [10.12, 3.78, 4.1], [10.04, 1.91, 1.33], [10.9, 5.33, 1.25], [3.7, 0.16, 10.19], [3.89, 0.85, 7.12]], "Hf": [[7.36, 3.8, 3.03], [6.87, 9.98, 6.39], [6.84, 0.24, 0.52], [8.56, 0.69, 3.66], [8.29, 5.35, 10.37], [0.9, 10.85, 0.24], [0.36, 3.9, 7.4], [2.5, 5.04, 9.59], [2.08, 4.42, 4.58], [3.71, 10.39, 1.89], [5.56, 3.91, 0.34]], "La": [[5.97, 7.88, 0.78], [2.68, 7.04, 1.38], [1.81, 8.4, 8.68], [4.77, 1.71, 4.3], [2.11, 3.04, 1.4], [5.52, 6.9, 8.15], [3.25, 9.11, 5.32], [9.57, 8.6, 1.77], [0.92, 0.63, 4.49], [6.5, 2.07, 8.64], [8.71, 9.47, 9.17], [7.64, 7.02, 4.76]], "O": [[2.38, 2.59, 3.71], [10.67, 9.44, 10.81], [0.89, 5.85, 8.41], [3.13, 6.96, 10.07], [2.0, 9.46, 1.37], [8.63, 4.56, 4.63], [9.9, 10.34, 3.25], [4.41, 8.62, 2.71], [6.69, 6.65, 10.18], [4.63, 2.45, 6.71], [8.05, 0.32, 7.28], [2.93, 5.04, 2.76], [9.52, 4.09, 9.42], [8.65, 8.92, 6.08], [3.54, 8.22, 7.36], [2.23, 3.95, 6.62], [8.0, 2.96, 6.93], [0.82, 9.44, 5.25], [10.49, 2.17, 7.84], [3.22, 11.02, 3.68], [9.7, 1.27, 5.22], [10.7, 3.5, 0.72], [9.14, 6.9, 9.25], [5.73, 10.85, 2.39], [4.95, 5.77, 1.39], [4.05, 5.0, 8.16], [2.45, 0.37, 6.32], [9.37, 6.1, 0.89], [4.15, 4.5, 4.96], [5.75, 1.9, 0.07], [3.63, 3.86, 10.78], [7.26, 8.27, 2.74], [10.03, 7.42, 4.43], [2.13, 10.49, 9.72], [7.19, 10.54, 4.4], [10.8, 8.11, 7.4], [6.34, 5.4, 3.65], [7.02, 2.13, 4.02], [7.04, 5.77, 6.71], [0.24, 3.49, 5.33], [5.25, 3.36, 2.47], [9.87, 5.25, 6.92], [7.73, 9.37, 0.29], [7.63, 0.47, 9.82], [0.08, 4.87, 3.12], [6.6, 4.14, 9.69], [4.35, 0.86, 8.79], [7.52, 4.2, 1.08], [9.42, 2.71, 2.92], [4.83, 10.12, 0.01], [10.55, 1.27, 10.65], [1.39, 5.31, 0.34], [5.79, 8.55, 5.11], [2.95, 0.88, 0.62], [0.51, 1.1, 1.92], [1.22, 3.39, 9.28], [1.71, 6.44, 4.75], [6.66, 8.95, 8.09], [5.08, 10.97, 6.18], [8.45, 0.96, 1.53], [0.44, 7.08, 2.07]]}}, "density": {"method": "The volume that VASP's r²SCAN+rVV10 gave after the learned potential's quench.", "known_error": "It was 4% from the measured density (root mean square) in 45 oxide glasses and dense films.", "g_per_cm3": 6.13}, "thermal_conductivity": {"method": "Calculated by the harmonic theory of Allen and Feldman, in r²SCAN+rVV10 without spin, by our plane-wave PAW DFT code. That relaxed the cell's atoms again at its volume, to 0.003 eV/Å, and found its force constants by perturbation theory, at 500 eV and Γ. They were interpolated to 4×4×4 wavevectors, with the long-ranged forces of the Born charges. A mode's diffusivity sums its couplings to the others by the heat flux, and we gave that sum's delta function a Gaussian's standard deviation of 1.1 meV, which is four spacings of the lower half of the modes. The modes have Bose–Einstein statistics, and the structure is frozen at every temperature. Anharmonicity, the long free paths of sound waves, any electrons' heat and a film's interfaces are left out.", "known_error": "It usually reads low, and it failed its check on films. For about 55 bulk oxide glasses at room temperature, it gave a median 0.8 of the measured value, and 0.65 to 1.1 for eight in ten. About a quarter of those were measured as diffusivities, which we multiplied by our own heat capacities. For 19 oxide and nitride films the median was 0.8 too, but that range was 0.5 to 1.6, and it predicted the changes between one laboratory's films no better than assuming none. In–Zn and In–Ga–Zn oxides read 0.45 to 0.75, and no oxide of Hf or Zr could be checked. Other temperatures are nearly unchecked, and the cold values can be much lower still, as Si₃N₄'s was at 100 K.", "at_300_k_w_per_m_k": 0.731, "along_x_y_and_z_at_300_k_w_per_m_k": [0.705, 0.705, 0.782], "by_temperature_w_per_m_k": {"100 K": 0.366, "150 K": 0.503, "200 K": 0.605, "250 K": 0.678, "300 K": 0.731, "400 K": 0.797, "500 K": 0.834, "600 K": 0.856}}, "dielectric_response": {"method": "Perturbation theory in r²SCAN+rVV10 by our DFT code, on a shifted 2×2×2 mesh, with the ions' part from the harmonic modes at Γ. One soft mode can dominate that part in a cell.", "known_error": "These weren't themselves checked against measurements. In 356 oxide cells both constants were a median 2% above those of a method in VASP, whose static constant erred by about 25% against measured oxides. That one was 1.6 to 1.8 times too high for five of nine films with much La or Zr, and only 0.4 to 0.6 of the four highest measured constants, those of Nb₂O₅, SrTa₂O₆, LaLuO₃ and a bismuth borate.", "electronic_dielectric_constant": 3.67, "static_dielectric_constant": 15.9, "mean_born_charges_e": {"Al": 2.77, "Hf": 4.65, "La": 4.09, "O": -2.28}}, "run_times": ["r²SCAN+rVV10 relaxation, perturbation theory with a field and Allen–Feldman sums in our DFT code (98 atoms): 581 s on 16 vCPUs (AMD EPYC)."]}